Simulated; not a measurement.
{"formula": "Pd8GaAs2", "space_group": "Immm", "property": "optical response and colour of a metal", "method": {"name": "r²SCAN", "program": "dft", "known_error": "In our tests on 21 metals, its reflectance near 633 nm missed the measured one by 4 percentage points in the median, but by 19 to 28 in copper, TiN and AuAl₂, and in an earlier test by 38 in VN."}, "notes": ["The spectrum is that of independent particles, without local fields or spin–orbit coupling. The free electrons' damping isn't calculated, but taken as 0.1 eV. The transitions between bands are smeared by 0.1 eV, and their lifetimes, which would smooth peaks and dips, are left out.", "A reflectance is a flat surface's at normal incidence, and the colour is that of its mirror reflection in daylight. They and ε are means over polarisations. The film is free-standing and has that mean ε, and the sunlight is AM1.5G. The sphere is far smaller than the wavelength, and a value for a range is a mean over photon energy.", "The lowest plasmon is taken as the first energy at which ε₁ rises through zero with an ε₂ under 2, or under 5 if that zero is sharp."], "values": {"unscreened_plasma_energy_of_free_electrons_eV": 4.1, "least_unscreened_plasma_energy_over_polarisations_eV": 3.74, "polarisation_of_plasmon_and_onset": "along b", "lowest_plasmon_eV": null, "interband_onset_eV": null, "reflectance_percent": {"450 nm": 53, "550 nm": 60, "633 nm": 59, "650 nm": 59}, "permittivity_at_633_nm": {"ε1": -3.5, "ε2": 24}, "interband_ε2": {"0.5 eV": 44, "0.75 eV": 41, "1 eV": 40, "1.25 eV": 35, "1.5 eV": 30, "2 eV": 23, "3 eV": 12, "5 eV": 6.6}, "plasmonic_quality_−ε1/ε2_at_633_nm": 0.14, "colour_CIELAB": {"L*": 81, "a*": -2, "b*": 5, "C*": 6}, "sunlight_absorbed_by_an_opaque_piece_percent": 39, "daylight_through_a_10_nm_film_percent": 22, "width_of_hyperbolic_range_eV": 0.0, "absorption_of_a_small_sphere_in_water_um2_per_um3": {"400 to 700 nm": 17, "700 to 1350 nm": 4.5}, "mean_interband_ε2_from_800_to_2500_nm": 38}, "structure": {"cell": {"a": 3.953, "b": 7.195, "c": 11.831}, "sites": [["Pd", "4g", 0, 0.3088, 0], ["Pd", "4i", 0, 0, 0.1329], ["Pd", "8l", 0, 0.2206, 0.3339], ["Ga", "2b", 0, 0.5, 0.5], ["As", "4j", 0.5, 0, 0.3204]], "relaxed_in": "r²SCAN", "starting_structure": "a calculated one from the Alexandria database"}, "ground_state": {"method": "r²SCAN", "program": "dft", "energy_above_hull_meV_per_atom": 52, "magnetic_order": "none"}, "notes_on_the_results": {"notes": ["The free electrons' plasma energy is 4.10 eV (3.7 along a, 4.7 along b and 3.7 along c). The plasmon is given for light polarised along b, where the crystal conducts best. That polarisation's ε₁ first rises through zero at 6.23 eV, but with an ε₂ of 5.3 that is too damped to count as a plasmon. That polarisation has no plasmon up to 24 eV.", "For light polarised along b, the ε₂ of the transitions between bands is already over 1 at 0.3 eV, the lowest energy that is looked at, so no onset is given.", "At 633 nm, depending on the polarisation, it reflects 61% along a, 56% along b and 60% along c, a contrast of 5 points.", "The absorption of a small sphere of it in water has no strong, clear peak between 0.5 and 5 eV, but rises to 65 μm² per μm³ by 5 eV. The sphere's plasmon needs ε₁ near −3.5 and a small ε₂.", "From 0.59 eV to 1.43 eV, ε₁ is negative for one polarisation and positive for another, and that is the widest of several such stretches. But to count as hyperbolic it has to be larger in size than ε₂ in both, and no such range is 0.05 eV wide. Within that stretch it comes nearest at 0.80 eV, where ε is 18 + 46i along a, −24 + 44i along b and 4.6 + 42i along c."]}, "run_times": {"this_property": ["r²SCAN single point with independent-particle optics (11 atoms, 432 k-points, 187 bands, k·p interpolation between the k-points): 7.2 min on 4 vCPUs (Intel Xeon)."]}}